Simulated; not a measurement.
{"material": "amorphous SiO₂/largely crystalline HfO₂ with an oxide layer of 75% Gd and 25% Zr", "family": "dipole layers between amorphous silica and largely crystalline hafnia", "design": {"dopant": "Zr", "codopant": "Gd", "share": 75}, "added_cations_1e14_per_cm2": {"Gd": 5.44, "Zr": 1.81}, "method": "Learned potentials made this structure. NEP89 quenched the two films, and PET-MAD relaxed them, and then, with every mass set to 25 u, melted the middle of the stack at 5000 K, held it at 3200 K for 4.5 ps, cooled it to 1400 K in 9 ps and then to 100 K, and relaxed it. r²SCAN in VASP at 420 eV (PAW, Γ point, dipole correction) then relaxed it for up to 12 steps, towards 0.12 eV/Å. Atoms tagged 0 stayed where the potentials put them, and those tagged 2 moved as one body. A threshold shift is the vacuum step of a blank, which is the same stack with a layer of HfO₂, less this stack's. The learned potential is poor for open 4f shells, so it melted Y in place of Gd, and only the DFT relaxation tells the two apart. There Gd is trivalent, with its 4f electrons held in the core, so their levels are left out of the gap. Our DFT code has no PAW file of Eu, Gd or Yb with 4f in the core, so VASP calculated these cells. The undoped ones are our DFT code's.", "check_against_measurements": "This method missed its check: for six elements, differences between mean shifts were 0.32 V off, where 0.25 was allowed and predicting no change gives 0.44. That supports a large change's direction, and not its size. The other quantities are unchecked. Measured with Gd alone, in other stacks: about −0.35 V from a cap of unknown dose, though +0.11 V without the gate's silicon overlayer (Caraveo-Frescas et al., Applied Physics Letters, 2012). No measured shift was compared for Zr.", "limits": "There is no silicon channel, gate metal or fixed charge, and the layer was put at the interface by hand. The potentials have no explicit long-range electrostatics. PET-MAD's energies favour large dipoles more than r²SCAN's do, so it probably exaggerates differences between layers. The slab's free faces can set its gap. The melt's height is fixed by an assumed volume for each oxide, which the added thickness mostly repeats.", "note": "This is one small glass. Its step scatters from glass to glass by 0.6 to 1.2 V, depending on the layer, so only the mean of many is a prediction. A state's shares are of its weight inside VASP's PAW spheres, and another division would give other shares.", "zero_of_the_shifts": "The blank only adds HfO₂ to HfO₂, which should shift nothing, yet its vacuum step lies 0.26 ± 0.05 V from that of the stack with no layer, for an unknown cause. So the zero of these shifts is unsure by about that much, and those from the blank were mostly more negative than the measured ones. This layer's mean shift is negative from the blank and positive from the stack with no layer, so the calculation doesn't show which way it moves a threshold.", "threshold_shift_of_all_cells_V": {"mean": -0.244, "standard_error": 0.07, "cells": 128, "mean_from_the_stack_with_no_layer": 0.021}, "r2SCAN": {"vacuum_step_hafnia_less_silica_eV": -2.142, "slab_gap_eV": 3.414, "highest_filled_state_shares": {"Si": 0.0, "O": 0.95, "Hf": 0.0, "Gd": 0.02, "Zr": 0.03}, "lowest_empty_state_shares": {"Si": 0.0, "O": 0.15, "Hf": 0.84, "Gd": 0.0, "Zr": 0.0}, "threshold_shift_V": 0.358, "largest_force_left_eV_per_angstrom": 0.458, "dopants": {"Gd": {"effective_coordination_number": 5.43, "oxygen_bond_angstrom": 2.29, "share_of_its_oxygens_on_Si": 0.56, "share_of_its_oxygens_on_Hf": 0.44}, "Zr": {"effective_coordination_number": 4.17, "oxygen_bond_angstrom": 1.989, "share_of_its_oxygens_on_Si": 0.0, "share_of_its_oxygens_on_Hf": 0.67}}, "Si_O_Si_bridges": 40, "oxygens_on_one_Si": 16, "O_O_bonds": 0}, "structure_from_the_learned_potentials": {"cell_angstrom": [10.5, 10.5, 30.0], "elements": "Si Si Si O O Si O Si O O O O O Si O Si O Si O O O Si O O Si O O O O O Si Si Si O Si Si O Si O O O O Si O Si O O O O O Si Si O O O Si Si O O O Si O O Si O O O O O O O O O O Hf O Hf Hf Hf O O Hf O O O O O O Hf Hf O Hf Hf O O Hf Hf O O Hf Hf Hf O O O Hf O Hf O Hf Hf O O O O O Hf O O Hf O O O O O O O O O O Hf O O O O O Hf O O Hf O O O Hf O O O Gd O Gd O O O O O O Gd O Zr Gd O Gd O Gd Zr", "tags": "011111111000010101011101111100100011001111100111110000000001000010010111211122221121122112212122121221212111221211121122111121211211222121222221111111111111111111111", "positions_angstrom": [[6.223, 4.49, 6.849], [6.399, 4.313, 9.952], [8.636, 2.473, 10.783], [3.46, 2.423, 13.054], [4.684, 7.96, 13.861], [1.27, 5.715, 10.775], [0.876, 5.159, 9.333], [10.266, 7.173, 12.614], [1.132, 7.303, 13.535], [4.187, 0.811, 6.199], [7.568, 8.087, 6.301], [6.368, 3.982, 8.377], [7.666, 4.291, 6.102], [7.393, 7.712, 17.135], [9.73, 7.758, 7.782], [4.454, 1.34, 12.334], [4.166, 2.169, 8.393], [7.172, 0.759, 12.56], [9.373, 4.705, 8.036], [10.0, 3.258, 10.47], [6.419, 4.424, 17.45], [2.582, 6.238, 16.898], [4.89, 8.663, 6.654], [6.599, 6.203, 13.388], [5.415, 7.025, 12.774], [6.872, 5.836, 10.181], [9.164, 7.064, 13.747], [8.393, 1.467, 9.569], [3.679, 10.112, 8.492], [10.27, 10.38, 7.509], [7.482, 0.116, 9.605], [9.988, 9.17, 8.523], [6.169, 7.696, 7.11], [6.127, 0.39, 8.674], [5.833, 7.058, 9.994], [3.975, 5.219, 10.987], [9.416, 6.224, 5.752], [9.2, 7.764, 6.247], [7.452, 3.508, 10.829], [2.466, 4.691, 11.196], [6.2, 7.777, 16.069], [10.26, 8.353, 11.463], [1.221, 8.658, 10.712], [8.571, 9.499, 9.2], [10.389, 3.931, 9.048], [5.749, 7.864, 11.393], [4.964, 3.993, 10.645], [4.367, 6.324, 9.81], [10.499, 5.757, 11.77], [4.819, 10.438, 17.107], [9.216, 4.729, 6.406], [3.746, 9.859, 6.872], [6.428, 7.874, 8.733], [5.076, 3.48, 6.244], [2.205, 9.547, 6.332], [0.645, 10.102, 6.176], [0.906, 2.618, 6.507], [0.977, 9.071, 9.143], [0.717, 1.18, 5.704], [1.936, 7.179, 10.671], [3.995, 2.358, 6.773], [5.842, 6.102, 6.811], [2.51, 2.918, 6.381], [4.596, 0.791, 9.155], [4.327, 1.054, 10.711], [0.59, 2.769, 8.127], [10.373, 3.712, 5.83], [2.076, 9.64, 11.595], [10.183, 8.895, 5.481], [8.407, 6.518, 16.574], [6.009, 1.883, 12.524], [4.236, 5.915, 12.427], [9.957, 4.77, 22.697], [4.625, 0.954, 20.87], [0.066, 2.021, 17.049], [9.831, 1.061, 18.845], [1.208, 0.635, 22.99], [6.457, 8.543, 24.087], [2.953, 3.296, 24.089], [6.457, 10.017, 22.698], [2.753, 3.672, 18.708], [8.365, 10.103, 19.147], [6.456, 2.045, 22.504], [7.859, 9.208, 17.44], [1.283, 8.589, 20.712], [4.705, 2.0, 24.462], [1.207, 2.005, 24.462], [4.98, 8.654, 20.238], [6.487, 2.097, 20.438], [9.957, 3.298, 24.089], [2.958, 10.02, 22.703], [9.987, 7.526, 20.395], [6.454, 3.295, 24.089], [4.142, 2.624, 16.206], [1.207, 7.253, 24.463], [9.96, 8.548, 24.091], [2.946, 2.398, 20.338], [2.957, 2.047, 22.504], [1.12, 0.278, 17.274], [4.707, 0.633, 22.989], [4.704, 5.881, 22.982], [1.157, 4.921, 19.063], [6.46, 7.293, 22.5], [4.699, 6.183, 20.842], [8.203, 2.0, 24.46], [1.257, 10.082, 19.247], [10.059, 6.219, 18.893], [9.865, 2.38, 20.389], [8.208, 7.25, 24.456], [1.206, 5.886, 22.986], [4.634, 10.261, 19.074], [1.203, 4.447, 24.516], [8.312, 0.909, 20.907], [1.334, 6.105, 20.791], [6.548, 0.634, 19.065], [4.705, 4.441, 24.51], [3.029, 7.488, 20.32], [2.944, 9.03, 18.892], [9.963, 2.049, 22.506], [2.958, 8.545, 24.089], [4.978, 3.163, 19.646], [7.424, 3.82, 14.716], [2.771, 6.387, 18.556], [10.093, 8.987, 18.951], [8.205, 4.442, 24.512], [8.168, 6.079, 20.814], [9.959, 10.02, 22.702], [1.111, 3.447, 20.575], [10.133, 3.556, 18.423], [6.456, 4.767, 22.697], [6.438, 7.275, 20.464], [9.168, 1.812, 15.794], [4.708, 7.248, 24.456], [2.956, 7.297, 22.502], [9.968, 7.299, 22.503], [1.238, 0.936, 20.784], [8.206, 5.882, 22.985], [8.083, 8.636, 20.464], [2.954, 4.769, 22.7], [8.207, 0.631, 22.989], [4.709, 9.69, 24.514], [8.205, 9.692, 24.515], [1.209, 9.695, 24.519], [4.563, 3.852, 17.679], [8.62, 1.777, 12.308], [3.12, 10.081, 15.172], [6.867, 6.971, 18.521], [10.482, 6.443, 15.369], [1.334, 5.152, 16.905], [2.721, 8.856, 13.474], [3.017, 1.058, 18.83], [10.448, 4.295, 14.552], [4.463, 10.428, 13.092], [8.06, 3.34, 20.113], [3.902, 5.366, 16.343], [7.282, 0.007, 13.939], [2.727, 3.619, 14.596], [1.605, 2.298, 15.8], [8.997, 3.023, 14.222], [5.522, 9.681, 15.002], [2.049, 7.429, 16.019], [8.205, 5.036, 18.637], [7.12, 10.4, 11.176], [6.525, 5.634, 15.372], [2.989, 0.836, 16.549]]}, "structure_after_r2SCAN": {"cell_angstrom": [10.5, 10.5, 30.0], "elements": "Si Si Si O O Si O Si O O O O O Si O Si O Si O O O Si O O Si O O O O O Si Si Si O Si Si O Si O O O O Si O Si O O O O O Si Si O O O Si Si O O O Si O O Si O O O O O O O O O O Hf O Hf Hf Hf O O Hf O O O O O O Hf Hf O Hf Hf O O Hf Hf O O Hf Hf Hf O O O Hf O Hf O Hf Hf O O O O O Hf O O Hf O O O O O O O O O O Hf O O O O O Hf O O Hf O O O Hf O O O Gd O Gd O O O O O O Gd O Zr Gd O Gd O Gd Zr", "tags": "011111111000010101011101111100100011001111100111110000000001000010010111211122221121122112212122121221212111221211121122111121211211222121222221111111111111111111111", "positions_angstrom": [[6.223, 4.49, 6.849], [6.474, 4.286, 9.948], [8.724, 2.447, 10.727], [3.73, 2.246, 13.1], [5.058, 7.802, 13.954], [1.343, 5.726, 10.746], [0.852, 5.186, 9.333], [10.412, 7.211, 12.648], [1.296, 7.484, 13.497], [4.187, 0.811, 6.199], [7.568, 8.087, 6.301], [6.368, 3.982, 8.377], [7.666, 4.291, 6.102], [8.252, 7.763, 17.065], [9.73, 7.758, 7.782], [4.742, 1.223, 12.334], [4.166, 2.169, 8.393], [7.496, 0.795, 12.569], [9.373, 4.705, 8.036], [10.078, 3.278, 10.496], [7.398, 4.559, 17.128], [3.381, 6.372, 16.772], [4.89, 8.663, 6.654], [6.723, 5.832, 13.151], [5.561, 6.828, 12.787], [6.979, 5.807, 10.124], [9.384, 6.97, 13.846], [8.462, 1.495, 9.466], [3.679, 10.112, 8.492], [10.27, 10.38, 7.509], [7.515, 0.158, 9.566], [9.988, 9.17, 8.523], [6.169, 7.696, 7.11], [6.127, 0.39, 8.674], [5.923, 7.02, 9.998], [4.035, 5.184, 10.988], [9.416, 6.224, 5.752], [9.2, 7.764, 6.247], [7.52, 3.455, 10.801], [2.526, 4.668, 11.116], [7.101, 7.746, 15.944], [10.328, 8.346, 11.474], [1.302, 8.682, 10.719], [8.571, 9.499, 9.2], [10.389, 3.931, 9.048], [5.851, 7.744, 11.444], [5.064, 3.982, 10.707], [4.446, 6.3, 9.846], [10.65, 5.76, 11.852], [5.668, 10.5, 17.057], [9.216, 4.729, 6.406], [3.746, 9.859, 6.872], [6.428, 7.874, 8.733], [5.076, 3.48, 6.244], [2.205, 9.547, 6.332], [0.645, 10.102, 6.176], [0.906, 2.618, 6.507], [0.977, 9.071, 9.143], [0.717, 1.18, 5.704], [1.995, 7.189, 10.629], [3.995, 2.358, 6.773], [5.842, 6.102, 6.811], [2.51, 2.918, 6.381], [4.596, 0.791, 9.155], [4.481, 1.074, 10.72], [0.59, 2.769, 8.127], [10.373, 3.712, 5.83], [2.168, 9.624, 11.644], [10.183, 8.895, 5.481], [9.392, 6.664, 16.602], [6.258, 1.85, 12.624], [4.249, 5.829, 12.491], [10.898, 4.935, 22.591], [5.57, 1.145, 20.78], [0.954, 2.075, 16.922], [10.665, 1.169, 18.712], [2.148, 0.8, 22.884], [7.397, 8.708, 23.981], [3.893, 3.462, 23.984], [7.397, 10.182, 22.592], [3.817, 3.982, 18.724], [9.253, 10.202, 19.072], [7.397, 2.21, 22.399], [8.654, 9.269, 17.437], [2.185, 8.704, 20.616], [5.645, 2.165, 24.356], [2.147, 2.17, 24.356], [5.946, 8.808, 20.136], [7.452, 2.221, 20.34], [10.897, 3.464, 23.984], [3.898, 10.185, 22.598], [10.884, 7.656, 20.308], [7.394, 3.46, 23.983], [5.142, 2.739, 16.128], [2.147, 7.418, 24.357], [10.9, 8.712, 23.985], [3.931, 2.6, 20.22], [3.898, 2.212, 22.398], [2.025, 0.407, 17.227], [5.647, 0.798, 22.883], [5.645, 6.046, 22.877], [2.075, 5.038, 18.978], [7.4, 7.458, 22.394], [5.607, 6.334, 20.754], [9.143, 2.165, 24.355], [2.16, 10.208, 19.183], [10.969, 6.312, 18.882], [10.821, 2.468, 20.271], [9.148, 7.415, 24.35], [2.146, 6.051, 22.881], [5.564, 10.419, 19.018], [2.143, 4.612, 24.41], [9.249, 1.019, 20.82], [2.307, 6.225, 20.711], [7.474, 0.765, 18.98], [5.646, 4.606, 24.405], [3.926, 7.623, 20.222], [3.873, 9.218, 18.888], [10.903, 2.214, 22.4], [3.898, 8.71, 23.983], [6.032, 3.293, 19.449], [9.146, 4.14, 14.553], [3.542, 6.659, 18.411], [10.992, 9.123, 18.892], [9.145, 4.608, 24.406], [9.079, 6.216, 20.74], [10.9, 10.185, 22.597], [2.053, 3.546, 20.443], [11.072, 3.634, 18.313], [7.396, 4.932, 22.591], [7.348, 7.4, 20.369], [10.488, 1.868, 15.253], [5.648, 7.413, 24.35], [3.896, 7.462, 22.397], [10.908, 7.464, 22.398], [2.116, 1.06, 20.692], [9.146, 6.047, 22.879], [8.988, 8.74, 20.379], [3.894, 4.934, 22.595], [9.147, 0.796, 22.884], [5.649, 9.855, 24.408], [9.146, 9.857, 24.409], [2.149, 9.86, 24.414], [5.555, 4.036, 17.501], [8.9, 1.773, 12.233], [3.807, 10.205, 15.192], [7.703, 7.019, 18.441], [11.243, 6.338, 15.292], [2.125, 5.297, 16.872], [3.093, 8.905, 13.547], [3.942, 1.245, 18.757], [11.918, 4.349, 14.144], [4.843, 10.235, 12.929], [9.024, 3.438, 20.04], [4.685, 5.48, 16.289], [7.725, -0.055, 13.871], [3.57, 3.861, 14.472], [2.591, 2.62, 16.05], [10.406, 3.109, 13.734], [6.086, 9.531, 14.963], [2.801, 7.434, 15.733], [9.106, 5.117, 18.528], [7.261, 10.486, 11.164], [7.74, 5.737, 14.992], [3.908, 1.037, 16.524]]}, "run_times": ["melt and quench of 2 cells with the learned potential PET-MAD, 64 runs (165 atoms): 2,067 to 12,737 s each on 4 vCPUs (AMD EPYC, Intel Xeon).", "r²SCAN relaxation in VASP, 128 runs (165 atoms): 1,001 to 4,158 s each on 16 vCPUs (AMD EPYC, Intel Xeon).", "HSE06 single point in VASP, 4 runs (165 atoms): 1,374 to 1,859 s each on 16 vCPUs (AMD EPYC, Intel Xeon)."]}